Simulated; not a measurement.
{"formula": "LaPd2Si2", "space_group": "I4/mmm", "property": "core-level shift in X-ray photoemission", "of": {"line": "Pd 3d", "reference": "palladium, in space group 225"}, "method": {"name": "r²SCAN without spin–orbit coupling, with a core electron lifted to the Fermi level on one atom in a supercell of 40 atoms, and the valence electrons relaxed (ΔSCF). Our own script subtracts the reference crystal's result", "program": "VASP 6.6.1", "known_error": "In our tests on 43 lines of metals it missed the measured shifts by 0.3 eV on average, and Pd's and Pt's in intermetallics were about 0.6 too high."}, "notes": ["A positive shift is a higher binding energy than the reference's. The initial-state part is from the level's depth in the ground state, and the screening part is positive where the hole is screened less well than in the reference. Satellites, vibrations and surfaces are left out.", "The level's depth is from the crystal's own cell, and the screening part from two runs of the supercell with the same settings, with the hole and without. There the hole's atom is a species of its own, and the others may have softer PAW files.", "The reference was calculated at its measured structure."], "values": {"binding_energy_from_the_fermi_level_eV": 336.55, "binding_energy_shift_eV": 1.47, "initial_state_part_eV": 0.9, "screening_part_eV": 0.57, "counted_from": "the Fermi level", "reference_counted_from": "the Fermi level"}, "structure": {"cell": {"a": 4.293, "c": 9.927}, "sites": [["La", "2a", 0, 0, 0], ["Pd", "4d", 0, 0.5, 0.25], ["Si", "4e", 0, 0, 0.3786]], "relaxed_in": "r²SCAN", "starting_structure": "a calculated one from the Materials Project"}, "ground_state": {"method": "r²SCAN", "program": "our DFT code", "energy_above_hull_meV_per_atom": 0, "magnetic_order": "none"}, "run_times": {"this_property": ["VASP, r²SCAN ground state with its core levels, 2 runs: 15 s (1 atom, 24×24×24 k-mesh) and 51 s (5 atoms, 972 k-points) on 16 vCPUs.", "VASP, r²SCAN ΔSCF core-level binding energy from a ground state and a core-hole run, 2 runs: 4.9 min (27 atoms, 4×4×4 k-mesh) and 7.1 min (40 atoms, 32 k-points) on 16 vCPUs (AMD EPYC).", "Together these used 3.5 vCPU-hours.", "Its runs, timed or not, include those on its reference."]}}